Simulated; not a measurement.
{"formula": "RbTcO4", "space_group": "I4_1/a", "property": "effective masses", "method": {"name": "r²SCAN without spin–orbit coupling or phonons, as the bare bands' conductivity masses, averaged over each edge's carriers at 300 K", "program": "The DFT code and BoltzTraP2 26.3.1"}, "notes": ["A carrier's mass is the harmonic mean over directions.", "The distance to the next band is the least at one k-point, among the states within 0.1 eV of the edge.", "The remaining notes are on the crystal's structure and ground state.", "The gap in r²SCAN is typically 20 to 30% too narrow, by our tests."], "caution": "Some of these results are doubtful; see the notes after them.", "values": {"electron_mass_mₑ": 3.6, "electron_masses_by_direction_mₑ": {"in the ab plane": 2.8, "along c": 7.3}, "electron_density_of_states_mass_mₑ": 3.3, "effective_density_of_conduction_states_at_300_K_per_cm3": 1.5e+20, "conduction_bottom_at": "Γ", "distance_to_the_next_conduction_band_eV": 0.03, "hole_mass_mₑ": 10, "hole_masses_by_direction_mₑ": {"in the ab plane": 9.0, "along c": 16}, "hole_density_of_states_mass_mₑ": 20, "effective_density_of_valence_states_at_300_K_per_cm3": 2.3e+21, "valence_top_at": "Γ", "distance_to_the_next_valence_band_eV": 0.0}, "structure": {"origin_choice": 2, "cell": {"a": 5.842, "c": 13.137}, "sites": [["Rb", "4a", 0, 0.25, 0.125], ["Tc", "4b", 0, 0.25, 0.625], ["O", "16f", 0.1115, 0.0365, 0.6996]], "relaxed_in": "r²SCAN", "starting_structure": "a calculated one from the Materials Project"}, "ground_state": {"method": "r²SCAN", "program": "dft", "energy_above_hull_meV_per_atom": 0, "magnetic_order": "none"}, "notes_on_the_results": {"notes": ["The remaining notes are on the crystal's structure and ground state.", "An estimate puts this formula's other structure higher. It rests on a stored DFT result in the DFT code's r²SCAN+rVV10, shifted by a fit to the scale of the DFT code's r²SCAN. Only the shift depends on a structure that a learned potential relaxed."], "on_the_method": {"known_error": "We have no test on bands as narrow as its electrons' and holes', whose masses depend strongly on the functional, and whose real carriers often hop as small polarons."}}, "run_times": {"this_property": ["r²SCAN single point with band energies, 2 runs (12 atoms, 4×4×4 k-mesh): 10 s (bands at 39 k-points) and 11 s (bands at 1 k-point) on 4 vCPUs.", "r²SCAN single point with band energies, 4 runs (12 atoms, 4×4×4 k-mesh): from 6 s (bands at 251 k-points) to 7 s (bands at 320 k-points) on 16 vCPUs, summing to 26 s.", "BoltzTraP2, band interpolation and Boltzmann transport (12 atoms, 10 bands, 477 irreducible k-points): 6 s on 4 vCPUs (AMD EPYC).", "Together these used 8.7 vCPU-minutes."]}}